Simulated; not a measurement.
{"formula": "MgO", "space_group": "Fm-3m", "property": "point defect", "of": {"defect": "interstitial Co"}, "method": {"name": "DD-RSH-CAM supercell at one k-point, with the atoms relaxed from where r²SCAN left them after a search in PBEsol, and corrected for its size, with r²SCAN's changes of energy in a larger supercell of 160 atoms", "program": "VASP 6.6.1, with our DFT code for the band gap and the permittivities, and pydefect 0.10.1 for the correction", "known_error": "Only four levels of V to Ni in semiconductors were checked, which were 0.5 eV from measured ones on average and up to 1.2; those tests had no larger supercell and no relaxation in the hybrid. This method failed a later check on impurities of many sorts, though it would have passed without the cases in Ge. It missed 6 of 24 measured levels, and we allowed at most a fifth. With each missed one put at a band edge, it was off by 19% of the gap on average, and a guess of mid-gap by 28%. That leaves out 82 more, which it hadn't settled or hadn't been run for. Of the 17 in hosts other than Ge it missed 3, and was off by 14%, against that guess's 25%."}, "notes": ["VASP then relaxed the perfect cell and five of the defect's structures in DD-RSH-CAM, on the same lattice. The perfect cell's atoms hardly moved. The valence-band top is the perfect cell's highest level, moved by r²SCAN's step from its k-point to the true top, and the gap of 8.6 eV is DD-RSH-CAM's by our DFT code. DD-RSH-CAM's share of exact exchange falls from 100% at short range to 33% at long range, which is the inverse of the crystal's electronic permittivity, and is half way between at 0.3 Å.", "Where Co has a partly filled d or f shell, its levels are less sure, since its starting structures and spins come from semilocal functionals, and a hybrid too can misplace such a shell.", "No charge more positive than +3 was calculated, though it may reach one, so a level may be missing. Only its likeliest places were calculated, so a lower one may have been missed. Only the nearest neighbours are listed, so longer bonds may be left out.", "In our tests on nine oxides of Zn, Cd or main-group metals, DD-RSH-CAM's gap was always wider than the measured one, by 0.7 eV on average. So this gap may be too wide, and levels may lie nearer one edge or both than is given.", "The remaining notes are on the crystal's structure and ground state.", "The gap in r²SCAN is typically 20 to 30% too narrow, by our tests."], "caution": "The crystal's structure or ground state is in some doubt; see the notes after the results.", "values": {"host_band_gap_eV": 8.57, "stable_charges": [3, 2, 1, 0, -1], "further_charges_may_be_stable": true, "transition_levels": [{"charges": "+3/+2", "above_valence_band_eV": 1.38, "below_conduction_band_eV": 7.19}, {"charges": "+2/+1", "above_valence_band_eV": 5.05, "below_conduction_band_eV": 3.52}, {"charges": "+1/0", "above_valence_band_eV": 7.36, "below_conduction_band_eV": 1.21}, {"charges": "0/-1", "above_valence_band_eV": 8.41, "below_conduction_band_eV": 0.16}], "capture_of_a_carrier": {"charge_before": 1, "captures": "hole", "zero_phonon_line_eV": 5.05, "relaxation_energy_eV": 1.57, "mean_phonon_energy_meV": 65, "huang_rhys_factor": null, "classical_barrier_to_nonradiative_capture_eV": 1.93, "emission_peak_if_radiative_eV": 3.48, "emission_width_at_300_K_eV": 0.82}}, "structure": {"cell": {"a": 4.204}, "sites": [["Mg", "4a", 0, 0, 0], ["O", "4b", 0.5, 0.5, 0.5]], "relaxed_in": "r²SCAN", "starting_structure": "a measured one from the Crystallography Open Database"}, "ground_state": {"method": "r²SCAN", "program": "our DFT code", "energy_above_hull_meV_per_atom": 0, "magnetic_order": "none"}, "notes_on_the_results": {"notes": ["Charges from +3 to −1 were calculated, in a supercell of 78 atoms whose images lie 9.9 Å apart. There, at one mean-value k-point, away from Γ, VASP relaxed 22 defect structures with PBEsol, and then, with r²SCAN, the best at each charge that the defect held. A relaxation stops, often at its first step in the second functional, once it is predicted to gain under 4 meV more in the first or 8 meV in the second, and that gain is counted. One that runs out of steps may have up to 50 meV left. The size correction (after Kumagai and Oba) uses a static permittivity of 9.8.", "With r²SCAN, VASP also relaxed the states that are stable or nearly so in a larger supercell, of 160 atoms whose images lie 12.6 Å apart, and corrected them likewise. That changed their energies by −0.17 eV at +3, −0.13 eV at +2, −0.08 eV at +1, −0.10 eV at 0 and −0.11 eV at −1. DD-RSH-CAM wasn't run in that cell, and its energies at those charges are given the same changes.", "As the Fermi level rises through the gap, the defect's charge goes from +3 to +2, then +1, then 0, then −1. (+3/+2) lies 1.38 eV above the valence-band top and 7.19 eV below the conduction-band bottom. (+2/+1) lies 5.05 eV above the valence-band top and 3.52 eV below the conduction-band bottom. (+1/0) lies 7.36 eV above the valence-band top and 1.21 eV below the conduction-band bottom. (0/−1) lies 8.41 eV above the valence-band top and 0.16 eV below the conduction-band bottom.", "Counting from the valence-band top, the study from r²SCAN's energies, in HSE06's gap of 6.5 eV, has (+3/+2) at 0.80 eV; (+2/+1) at 2.73 eV; (+1/0) at 4.83 eV; (0/−1) at 6.26 eV. That puts (+3/+2) 5.74 eV, (+2/+1) 3.81 eV, (+1/0) 1.72 eV and (0/−1) 0.28 eV below HSE06's conduction-band bottom.", "At a charge of +3, with four unpaired electrons and 79% of the atoms' spin on one Co, it has 4 O at 1.74 to 1.85 Å. At a charge of +2, with three unpaired electrons and 90% of the atoms' spin on one Co, it has 4 O at 1.88 Å. At a charge of +1, with two unpaired electrons and 93% of the atoms' spin on one Co, it has 3 O at 1.89 Å and 1 Mg at 2.12 Å, and one Mg atom has moved 1.0 Å away from it. At a charge of 0, with one unpaired electron and 89% of the atoms' spin on one Co, it has 2 O at 1.79 Å and 2 Mg at 2.07 Å. At a charge of −1, it has 2 O at 1.86 Å and 2 Mg at 2.07 Å.", "The defect's own relaxation in DD-RSH-CAM gained 0.10 eV at +3, 0.12 eV at +2, 0.03 eV at +1, 0.02 eV at 0 and 0.10 eV at −1.", "At a charge of +1 the defect can capture a hole from the valence-band top, which frees 5.05 eV. The atoms then move, by 6.4 amu^½ Å in mass-weighted distance, and give 1.57 eV to phonons, so the emission peaks at 3.48 eV. Of that relaxation, 0.48 eV is the correction for the cell's size, mostly for the ions' polarisation beyond it. The motion and its forces are only those within the cell. By the forces that set off that motion, the phonons' mean energy is 65 meV, and so the Huang–Rhys factor is 24. That makes the band 0.75 eV wide at half its height in the cold, and 0.82 eV at 300 K. The two states' parabolas cross 1.9 eV up, which is the classical barrier to capture without light. Any error in DD-RSH-CAM's gap passes into these energies. Stiff modes rule the phonons' mean energy, and far softer ones the atoms' motion, so that Huang–Rhys factor can't be trusted. This isn't the light of a transition within Co's own d or f shells, which wasn't calculated. This hybrid's light wasn't checked against measurement.", "The functionals r²SCAN, HSE06 and DD-RSH-CAM agree that this defect can turn positive (a donor level) or negative (an acceptor level), and that it is stable at a charge of +3, +2, +1, 0 and −1. A level counts here however deep it is, and needn't dope the crystal. Further charges may be stable in r²SCAN and DD-RSH-CAM. Of the levels that can be compared, (+2/+1) differs most: r²SCAN, HSE06 and DD-RSH-CAM put it 42%, 41% and 59% of the way up their gaps, and differ by 18% of the gap. These results aren't independent: each hybrid starts from r²SCAN's structures and spins and tries no other charge, and r²SCAN takes HSE06's band edges.", "Across a series of dopants between the atoms in this crystal, r²SCAN, HSE06 and DD-RSH-CAM mostly agree on the trend of the levels that all three give as values. Among 10 dopants, 93 pairs of those levels have the same charges and lie at least 5% of the gap apart in some functional, and all three put 79 of these pairs in the same order. That leaves out any level that one of them doesn't settle, on which they may agree less. On whether a dopant can turn positive, negative, both or neither anywhere in the gap, they agree for 8 of the 9 whose stable charges all three give.", "The remaining notes are on the crystal's structure and ground state.", "Learned potentials relaxed some other structures of this formula and put them higher, and DFT didn't calculate them, so one may still be lower."]}, "run_times": {"this_property": ["Our DFT code, r²SCAN DFPT permittivity and Born charges with their ground state (2 atoms, 8×8×8 k-mesh, further k-points of its own for the field's response): 7 s on 4 vCPUs (Intel Xeon).", "Our DFT code, RPA@r²SCAN dielectric matrix at one q-point with its ground state (2 atoms, 3×3×3 k-mesh, 167 empty bands, 150 eV screening cutoff): 1 s on 4 vCPUs (Intel Xeon).", "Our DFT code, DD-RSH-CAM single point (2 atoms, 7×7×7 k-mesh): 2 s on 16 vCPUs (Intel Xeon).", "Our DFT code, r²SCAN single point (2 atoms, 8×8×8 k-mesh): 4 s on 4 vCPUs (Intel Xeon).", "Our DFT code, HSE06 single point (2 atoms, 7×7×7 k-mesh): 2 s on 16 vCPUs (Intel Xeon).", "Our DFT code, r²SCAN single point with band energies (2 atoms, 10×10×10 k-mesh, bands at 4 k-points): 6 s on 4 vCPUs (Intel Xeon).", "Our DFT code, r²SCAN DFPT Γ-point phonons, permittivity and Born charges with their ground state (2 atoms, 8×8×8 k-mesh, further k-points of its own for the field's response): 7 s on 4 vCPUs (Intel Xeon).", "pydefect, finite-size charge corrections, 33 runs: 2 to 4 s each on 4 vCPUs, summing to 80 s.", "Its runs, timed or not, include those on the perfect crystal, and the semilocal search for the defect's structures."]}}